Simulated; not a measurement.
{"formula": "OsBr2F2", "space_group": "Cmmm", "property": "effective masses", "method": {"name": "r²SCAN+rVV10 without spin–orbit coupling or phonons, as the bare bands' conductivity masses, averaged over each edge's carriers at 300 K", "program": "The DFT code and BoltzTraP2 26.3.1"}, "notes": ["A carrier's mass is the harmonic mean over directions.", "The distance to the next band is the least at one k-point, among the states within 0.1 eV of the edge.", "Spin–orbit coupling on its heavy atoms can change the masses markedly.", "The moments are held in their order, which a real crystal may have lost at 300 K. Another order, even of nearly the same energy, can halve or double a heavy mass.", "The remaining notes are on the crystal's structure and ground state.", "Without a U, the gap in r²SCAN+rVV10 of a compound with moments on an open d shell can be several times too narrow.", "The magnetic orders were compared without spin–orbit coupling, which is strong on Os, and can change which is lowest.", "r²SCAN+rVV10 can choose the wrong magnetic order, or give one to a crystal that really has none."], "caution": "Some of these results are doubtful; see the notes after them.", "structure": {"cell": {"a": 7.464, "b": 7.078, "c": 3.713}, "sites": [["Os", "2a", 0, 0, 0], ["Br", "4j", 0, 0.2361, 0.5], ["F", "4g", 0.2537, 0, 0]], "relaxed_in": "r²SCAN+rVV10", "starting_structure": "a calculated one, made by putting other elements into a structure from the Materials Project or the Crystallography Open Database and relaxing it with the learned potential PET-OMat"}, "values": {"electron_mass_mₑ": 4.4, "electron_masses_by_direction_mₑ": {"along b": 2.4, "along a": 4.9, "along c": 17}, "electron_density_of_states_mass_mₑ": 4.6, "effective_density_of_conduction_states_at_300_K_per_cm3": 2.5e+20, "distance_to_the_next_conduction_band_of_its_spin_eV": 0.13, "hole_mass_mₑ": 1.3, "hole_masses_by_direction_mₑ": {"along c": 0.88, "along a": 1.6, "along b": 1.9}, "hole_density_of_states_mass_mₑ": 2.2, "effective_density_of_valence_states_at_300_K_per_cm3": 8.1e+19, "distance_to_the_next_valence_band_of_its_spin_eV": 0.07}, "ground_state": {"method": "r²SCAN+rVV10", "program": "dft", "energy_above_hull_meV_per_atom": 0, "magnetic_order": "antiferromagnetic"}, "notes_on_the_results": {"notes": ["The gap of these bands, 1.30 eV, is well under HSE06's, 2.46, so their edges may be other states than the real ones, or have other shapes.", "The magnetic cell is twice as large as the crystal's primitive cell. That folds the bands, so the next band can be the same one, brought from another wavevector.", "The remaining notes are on the crystal's structure and ground state.", "By the formula's charges, its Os has four 5d electrons, and in an octahedron spin–orbit coupling usually leaves such an ion with no moment (J = 0). So the real crystal may well have no moments on Os, and no order of them. In our tests K₂OsBr₆ and Ba₂YIrO₆ kept their moments even with the coupling, though both are really non-magnetic (Warzanowski et al., doi:10.1103/PhysRevB.108.125120, 2023; and Hammerath et al., arXiv:1707.06027, 2017)."], "on_the_method": {"known_error": "We have no test on magnets or on bands as narrow as its electrons', whose masses depend strongly on the functional, and whose real carriers often hop as small polarons."}}, "run_times": {"this_property": ["r²SCAN+rVV10 single point with band energies, 5 runs (10 atoms, 192 k-points, spin-polarised): from 7 s (bands at 55 k-points) to 24 s (bands at 285 k-points) on 16 vCPUs (Intel Xeon), summing to 76 s.", "BoltzTraP2, band interpolation and Boltzmann transport (10 atoms, 12 bands, 558 irreducible k-points): 6 s on 4 vCPUs (AMD EPYC).", "Together these used 21 vCPU-minutes."]}}